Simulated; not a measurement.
{"formula": "Pd3Bi2As", "space_group": "Cmc2_1", "property": "optical response and colour of a metal", "method": {"name": "r²SCAN", "program": "dft", "known_error": "In our tests on 21 metals, its reflectance near 633 nm missed the measured one by 4 percentage points in the median, but by 19 to 28 in copper, TiN and AuAl₂, and in an earlier test by 38 in VN."}, "notes": ["The spectrum is that of independent particles, without local fields or spin–orbit coupling. The free electrons' damping isn't calculated, but taken as 0.1 eV. The transitions between bands are smeared by 0.1 eV, and their lifetimes, which would smooth peaks and dips, are left out.", "A reflectance is a flat surface's at normal incidence, and the colour is that of its mirror reflection in daylight. They and ε are means over polarisations. The film is free-standing and has that mean ε, and the sunlight is AM1.5G. The sphere is far smaller than the wavelength, and a value for a range is a mean over photon energy.", "The lowest plasmon is taken as the first energy at which ε₁ rises through zero with an ε₂ under 2, or under 5 if that zero is sharp. The strongest peak of energy loss can lie far higher. Over 8 eV ε₁ often grazes zero, so the plasmon can be many eV wide, and another zero could have counted. Its energy hasn't been tested against measurement."], "structure": {"cell": {"a": 12.307, "b": 6.839, "c": 5.852}, "sites": [["Pd", "4a", 0, 0.0533, 0], ["Pd", "8b", 0.1247, 0.4564, 0.0148], ["Bi", "8b", 0.1749, 0.1633, 0.7006], ["As", "4a", 0, 0.3039, 0.3149]], "relaxed_in": "r²SCAN", "starting_structure": "a calculated one from the Alexandria database"}, "values": {"unscreened_plasma_energy_of_free_electrons_eV": 3.6, "least_unscreened_plasma_energy_over_polarisations_eV": 2.9, "polarisation_of_plasmon_and_onset": "along c", "lowest_plasmon_eV": 16.65, "interband_onset_eV": null, "reflectance_percent": {"450 nm": 60, "550 nm": 64, "633 nm": 64, "650 nm": 65}, "permittivity_at_633_nm": {"ε1": -8.5, "ε2": 25}, "interband_ε2": {"0.5 eV": 85, "0.75 eV": 71, "1 eV": 53, "1.25 eV": 45, "1.5 eV": 36, "2 eV": 25, "3 eV": 12, "5 eV": 7.4}, "plasmonic_quality_−ε1/ε2_at_633_nm": 0.34, "colour_CIELAB": {"L*": 84, "a*": -1, "b*": 3, "C*": 3}, "sunlight_absorbed_by_an_opaque_piece_percent": 34, "daylight_through_a_10_nm_film_percent": 19, "width_of_hyperbolic_range_eV": 0.0, "absorption_of_a_small_sphere_in_water_um2_per_um3": {"400 to 700 nm": 15, "700 to 1350 nm": 3.5}, "mean_interband_ε2_from_800_to_2500_nm": 56}, "ground_state": {"method": "r²SCAN", "program": "dft", "energy_above_hull_meV_per_atom": 10, "magnetic_order": "none"}, "notes_on_the_results": {"notes": ["The free electrons' plasma energy is 3.60 eV (3.8 along a, 2.9 along b and 4.0 along c). The plasmon is given for light polarised along c, where the crystal conducts best. That polarisation's ε₁ first rises through zero at 10.98 eV, but with an ε₂ of 2.1 that is too damped to count as a plasmon. With such a loss a zero counts only if its width is under a fifth of its energy, and this one's width is 8.08 eV. The lowest zero that is sharp, or has little loss, is the plasmon at 16.65 eV.", "For light polarised along c, the ε₂ of the transitions between bands is already over 1 at 0.3 eV, the lowest energy that is looked at, so no onset is given. A clear window, in which it stays under 1 just above the plasmon, is looked for only where the plasmon lies under 5 eV.", "At 633 nm, depending on the polarisation, it reflects 68% along a, 62% along b and 63% along c, a contrast of 6 points.", "The absorption of a small sphere of it in water has no strong, clear peak between 0.5 and 5 eV, but rises to 72 μm² per μm³ by 5 eV. The sphere's plasmon needs ε₁ near −3.5 and a small ε₂.", "From 0.42 eV to 1.15 eV, ε₁ is negative for one polarisation and positive for another. But to count as hyperbolic it has to be larger in size than ε₂ in both, and no such range is 0.05 eV wide. Within that stretch it comes nearest at 0.78 eV, where ε is −29 + 88i along a, 21 + 64i along b and −4.4 + 66i along c."]}, "run_times": {"this_property": ["r²SCAN single point with independent-particle optics (12 atoms, 240 k-points, 120-point k-mesh for the optics, 201 bands, k·p interpolation between the k-points): 2.2 min on 4 vCPUs (Intel Xeon)."]}}